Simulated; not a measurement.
{"series": "Ions by the loss of F from InMe₃₋ₙFₙ, in the gas", "what_changes": "the number of Me ligands that F replaces, n", "about": "These values are gathered from the members' own records, and the series may have further members that aren't given here. A pair of members is compared in the methods that have both. The methods disagree on it if two put it in opposite orders, each by more than any stated margin, and it's otherwise too close to tell if one is within that margin. Signs are counted likewise. A percentage is null where the mean size is within the margin. Agreement between methods doesn't show that they're right.", "quantities": [{"quantity": "the threshold at 0 K of dissociative attachment, with the electron on what is lost, in eV", "methods_and_checks": ["A threshold is the least energy that an electron has to bring for the parts at rest, with no barrier or resonance calculated, and a negative one means that the step gives out energy. Single points in PySCF, in a triple-zeta basis with diffuse functions (quadruple zeta for CCSD(T)), on ωB97X-D3(BJ) structures, with a shared spin–orbit shift and, unless the value is vertical, zero-point energy. A member may never have been made. Each ion has the lowest form that any start reached. Other isomers weren't searched for, and may lie lower. Thresholds of attachment aren't checked against measurements."], "members": [{"member": "e⁻ + InMe2F → InMe2 + F⁻", "ωB97M-V": 1.89, "PBE0-D3(BJ)": 1.84, "r²SCAN-D4": 1.88, "B2GP-PLYP-D3(BJ)": 1.83, "CCSD(T)": 1.91}, {"member": "e⁻ + InMeF2 → InMeF + F⁻", "ωB97M-V": 1.46, "PBE0-D3(BJ)": 1.39, "r²SCAN-D4": 1.41, "B2GP-PLYP-D3(BJ)": 1.36, "CCSD(T)": 1.48}, {"member": "e⁻ + InF3 → InF2 + F⁻", "ωB97M-V": 1.02, "PBE0-D3(BJ)": 0.96, "r²SCAN-D4": 0.99, "B2GP-PLYP-D3(BJ)": 0.95, "CCSD(T)": 1.09}], "agreement": {"margin": 0.05, "all methods": {"on_each_member's_sign": {"agree": 3, "disagree": 0}, "on_each_pair's_order": {"agree": 3, "disagree": 0}}, "PBE0-D3(BJ) against ωB97M-V": {"on_each_member's_sign": {"agree": 3, "disagree": 0}, "on_each_pair's_order": {"agree": 3, "disagree": 0}, "mean_difference": -0.06, "mean_absolute_difference_as_percent_of_the_mean_size": 4.1, "mean_absolute_difference_in_changes_between_members_as_percent_of_their_mean_size": 2.3}, "r²SCAN-D4 against ωB97M-V": {"on_each_member's_sign": {"agree": 3, "disagree": 0}, "on_each_pair's_order": {"agree": 3, "disagree": 0}, "mean_difference": -0.03, "mean_absolute_difference_as_percent_of_the_mean_size": 2.1, "mean_absolute_difference_in_changes_between_members_as_percent_of_their_mean_size": 4.6}, "B2GP-PLYP-D3(BJ) against ωB97M-V": {"on_each_member's_sign": {"agree": 3, "disagree": 0}, "on_each_pair's_order": {"agree": 3, "disagree": 0}, "mean_difference": -0.0767, "mean_absolute_difference_as_percent_of_the_mean_size": 5.3, "mean_absolute_difference_in_changes_between_members_as_percent_of_their_mean_size": 4.6}, "CCSD(T) against ωB97M-V": {"on_each_member's_sign": {"agree": 3, "disagree": 0}, "on_each_pair's_order": {"agree": 3, "disagree": 0}, "mean_difference": 0.0367, "mean_absolute_difference_as_percent_of_the_mean_size": 2.5, "mean_absolute_difference_in_changes_between_members_as_percent_of_their_mean_size": 5.7}}}, {"quantity": "the threshold at 0 K of dissociative ionisation, in eV", "methods_and_checks": ["A threshold is the least energy that an electron has to bring for the parts at rest, with no barrier or resonance calculated, and a negative one means that the step gives out energy. Single points in PySCF, in a triple-zeta basis with diffuse functions (quadruple zeta for CCSD(T)), on ωB97X-D3(BJ) structures, with a shared spin–orbit shift and, unless the value is vertical, zero-point energy. A member may never have been made. Each ion has the lowest form that any start reached. Other isomers weren't searched for, and may lie lower. The check that follows covers only the members that are marked as within it. On 16 measured thresholds of dissociative ionisation (of halomethanes, three hydrides and three carbonyls), ωB97M-V is off by a mean of 0.25 eV (2.1%), which passes the limit of 3% that was set beforehand, as do its trends."], "members": [{"member": "e⁻ + InMe2F → InMe2⁺ + F + 2 e⁻", "ωB97M-V": 11.04, "PBE0-D3(BJ)": 10.87, "r²SCAN-D4": 11.07, "B2GP-PLYP-D3(BJ)": 10.97, "CCSD(T)": 11.11}, {"member": "e⁻ + InMeF2 → InMeF⁺ + F + 2 e⁻", "ωB97M-V": 11.95, "PBE0-D3(BJ)": 11.79, "r²SCAN-D4": 11.96, "B2GP-PLYP-D3(BJ)": 11.9, "CCSD(T)": 12.02}, {"member": "e⁻ + InF3 → InF2⁺ + F + 2 e⁻", "ωB97M-V": 13.34, "PBE0-D3(BJ)": 13.22, "r²SCAN-D4": 13.37, "B2GP-PLYP-D3(BJ)": 13.35, "CCSD(T)": 13.44}], "agreement": {"margin": 0.05, "all methods": {"on_each_member's_sign": {"agree": 3, "disagree": 0}, "on_each_pair's_order": {"agree": 3, "disagree": 0}}, "PBE0-D3(BJ) against ωB97M-V": {"on_each_member's_sign": {"agree": 3, "disagree": 0}, "on_each_pair's_order": {"agree": 3, "disagree": 0}, "mean_difference": -0.15, "mean_absolute_difference_as_percent_of_the_mean_size": 1.2, "mean_absolute_difference_in_changes_between_members_as_percent_of_their_mean_size": 2.2}, "r²SCAN-D4 against ωB97M-V": {"on_each_member's_sign": {"agree": 3, "disagree": 0}, "on_each_pair's_order": {"agree": 3, "disagree": 0}, "mean_difference": 0.0233, "mean_absolute_difference_as_percent_of_the_mean_size": 0.2, "mean_absolute_difference_in_changes_between_members_as_percent_of_their_mean_size": 0.9}, "B2GP-PLYP-D3(BJ) against ωB97M-V": {"on_each_member's_sign": {"agree": 3, "disagree": 0}, "on_each_pair's_order": {"agree": 3, "disagree": 0}, "mean_difference": -0.0367, "mean_absolute_difference_as_percent_of_the_mean_size": 0.4, "mean_absolute_difference_in_changes_between_members_as_percent_of_their_mean_size": 3.5}, "CCSD(T) against ωB97M-V": {"on_each_member's_sign": {"agree": 3, "disagree": 0}, "on_each_pair's_order": {"agree": 3, "disagree": 0}, "mean_difference": 0.08, "mean_absolute_difference_as_percent_of_the_mean_size": 0.7, "mean_absolute_difference_in_changes_between_members_as_percent_of_their_mean_size": 1.3}}}, {"quantity": "the threshold at 0 K of dissociative attachment, with the electron on what remains, in eV", "methods_and_checks": ["A threshold is the least energy that an electron has to bring for the parts at rest, with no barrier or resonance calculated, and a negative one means that the step gives out energy. Single points in PySCF, in a triple-zeta basis with diffuse functions (quadruple zeta for CCSD(T)), on ωB97X-D3(BJ) structures, with a shared spin–orbit shift and, unless the value is vertical, zero-point energy. A member may never have been made. Each ion has the lowest form that any start reached. Other isomers weren't searched for, and may lie lower. Thresholds of attachment aren't checked against measurements."], "members": [{"member": "e⁻ + InMe2F → InMe2⁻ + F", "ωB97M-V": 4.0, "PBE0-D3(BJ)": 3.9, "r²SCAN-D4": 4.0, "B2GP-PLYP-D3(BJ)": 3.95, "CCSD(T)": 3.94}, {"member": "e⁻ + InMeF2 → InMeF⁻ + F", "ωB97M-V": 2.88, "PBE0-D3(BJ)": 2.8, "r²SCAN-D4": 2.91, "B2GP-PLYP-D3(BJ)": 2.82, "CCSD(T)": 2.86}, {"member": "e⁻ + InF3 → InF2⁻ + F", "ωB97M-V": 1.19, "PBE0-D3(BJ)": 1.11, "r²SCAN-D4": 1.24, "B2GP-PLYP-D3(BJ)": 1.09, "CCSD(T)": 1.21}], "agreement": {"margin": 0.05, "all methods": {"on_each_member's_sign": {"agree": 3, "disagree": 0}, "on_each_pair's_order": {"agree": 3, "disagree": 0}}, "PBE0-D3(BJ) against ωB97M-V": {"on_each_member's_sign": {"agree": 3, "disagree": 0}, "on_each_pair's_order": {"agree": 3, "disagree": 0}, "mean_difference": -0.0867, "mean_absolute_difference_as_percent_of_the_mean_size": 3.2, "mean_absolute_difference_in_changes_between_members_as_percent_of_their_mean_size": 0.7}, "r²SCAN-D4 against ωB97M-V": {"on_each_member's_sign": {"agree": 3, "disagree": 0}, "on_each_pair's_order": {"agree": 3, "disagree": 0}, "mean_difference": 0.0267, "mean_absolute_difference_as_percent_of_the_mean_size": 1.0, "mean_absolute_difference_in_changes_between_members_as_percent_of_their_mean_size": 1.8}, "B2GP-PLYP-D3(BJ) against ωB97M-V": {"on_each_member's_sign": {"agree": 3, "disagree": 0}, "on_each_pair's_order": {"agree": 3, "disagree": 0}, "mean_difference": -0.07, "mean_absolute_difference_as_percent_of_the_mean_size": 2.6, "mean_absolute_difference_in_changes_between_members_as_percent_of_their_mean_size": 1.8}, "CCSD(T) against ωB97M-V": {"on_each_member's_sign": {"agree": 3, "disagree": 0}, "on_each_pair's_order": {"agree": 3, "disagree": 0}, "mean_difference": -0.02, "mean_absolute_difference_as_percent_of_the_mean_size": 1.2, "mean_absolute_difference_in_changes_between_members_as_percent_of_their_mean_size": 2.8}}}]}